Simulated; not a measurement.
{"series": "dissociative adsorption, as the strain changes (reaction: Ge₂H₆(g) → GeH₃* + GeH₃*; crystal: Si₀.₅Ge₀.₅; face: (001)-2×1; cover of the other sites: H; at the two atoms of one dimer (bare Si and bare Si))", "what_changes": "the strain", "about": "These values are gathered from the members' own records, and the series may have further members that aren't given here. A pair of members is compared in the methods that have both. The methods disagree on it if two put it in opposite orders, each by more than any stated margin, and it's otherwise too close to tell if one is within that margin. Signs are counted likewise. A percentage is null where the mean size is within the margin. Agreement between methods doesn't show that they're right.", "quantities": [{"quantity": "the adsorption energy, in eV", "methods_and_checks": ["Plane-wave PAW DFT on slabs in the DFT code, with no zero-point terms. A learned potential proposed the structures, r²SCAN+rVV10 converged them, and any other method is a single point on those. This sort of step missed our check against measurements. Against 3 measured activation energies of hydrides' and HCl's sticking on Si(001) and Ge(001), with zero-point terms added and the lowest of our mechanisms for each, r²SCAN+rVV10 was off by 0.33 eV on average (98% of their mean size), and too low in each. On the same structures the error was 0.26 eV (77%) in HSE06-D3(BJ), 0.21 eV (62%) in rev-vdW-DF2, 0.19 eV (57%) in RPBE. An apparent activation energy of sticking is only a rough measure of the saddle's energy from the gas. RPBE has no dispersion term, so can put a state that dispersion binds, as it does a large adsorbed molecule, far too high. The methods' agreement is therefore also counted without it."], "members": [{"member": "that of growth on Si", "r²SCAN+rVV10": -0.51, "HSE06-D3(BJ)": -0.71, "rev-vdW-DF2": -0.48, "RPBE": 0.26, "ωB97M-V": -0.61}, {"member": "none", "note": "Its own record lists a doubt.", "r²SCAN+rVV10": -0.51, "HSE06-D3(BJ)": -0.7, "rev-vdW-DF2": -0.5, "RPBE": 0.24, "ωB97M-V": -0.63}], "agreement": {"margin": 0.03, "all methods but RPBE": {"on_each_member's_sign": {"agree": 2, "disagree": 0}, "on_each_pair's_order": {"agree": 0, "disagree": 0, "too_close_to_tell": 1}}, "all methods": {"on_each_member's_sign": {"agree": 0, "disagree": 2}, "on_each_pair's_order": {"agree": 0, "disagree": 0, "too_close_to_tell": 1}}, "HSE06-D3(BJ) against r²SCAN+rVV10": {"on_each_member's_sign": {"agree": 2, "disagree": 0}, "on_each_pair's_order": {"agree": 0, "disagree": 0, "too_close_to_tell": 1}, "mean_difference": -0.195, "mean_absolute_difference_as_percent_of_the_mean_size": 38.2, "mean_absolute_difference_in_changes_between_members_as_percent_of_their_mean_size": null}, "rev-vdW-DF2 against r²SCAN+rVV10": {"on_each_member's_sign": {"agree": 2, "disagree": 0}, "on_each_pair's_order": {"agree": 0, "disagree": 0, "too_close_to_tell": 1}, "mean_difference": 0.02, "mean_absolute_difference_as_percent_of_the_mean_size": 3.9, "mean_absolute_difference_in_changes_between_members_as_percent_of_their_mean_size": null}, "ωB97M-V against r²SCAN+rVV10": {"on_each_member's_sign": {"agree": 2, "disagree": 0}, "on_each_pair's_order": {"agree": 0, "disagree": 0, "too_close_to_tell": 1}, "mean_difference": -0.11, "mean_absolute_difference_as_percent_of_the_mean_size": 21.6, "mean_absolute_difference_in_changes_between_members_as_percent_of_their_mean_size": null}, "RPBE against r²SCAN+rVV10": {"on_each_member's_sign": {"agree": 0, "disagree": 2}, "on_each_pair's_order": {"agree": 0, "disagree": 0, "too_close_to_tell": 1}, "mean_difference": 0.76, "mean_absolute_difference_as_percent_of_the_mean_size": 149.0, "mean_absolute_difference_in_changes_between_members_as_percent_of_their_mean_size": null}}}, {"quantity": "the reaction energy, in eV", "methods_and_checks": ["Plane-wave PAW DFT on slabs in the DFT code, with no zero-point terms. A learned potential proposed the structures, r²SCAN+rVV10 converged them, and any other method is a single point on those. This sort of step missed our check against measurements. Against 3 measured activation energies of hydrides' and HCl's sticking on Si(001) and Ge(001), with zero-point terms added and the lowest of our mechanisms for each, r²SCAN+rVV10 was off by 0.33 eV on average (98% of their mean size), and too low in each. On the same structures the error was 0.26 eV (77%) in HSE06-D3(BJ), 0.21 eV (62%) in rev-vdW-DF2, 0.19 eV (57%) in RPBE. An apparent activation energy of sticking is only a rough measure of the saddle's energy from the gas. RPBE has no dispersion term, so can put a state that dispersion binds, as it does a large adsorbed molecule, far too high. The methods' agreement is therefore also counted without it."], "members": [{"member": "that of growth on Si", "r²SCAN+rVV10": -2.63, "HSE06-D3(BJ)": -2.85, "rev-vdW-DF2": -2.37, "RPBE": -1.76, "ωB97M-V": -2.76}, {"member": "none", "note": "Its own record lists a doubt.", "r²SCAN+rVV10": -2.63, "HSE06-D3(BJ)": -2.83, "rev-vdW-DF2": -2.38, "RPBE": -1.8, "ωB97M-V": -2.77}], "agreement": {"margin": 0.03, "all methods but RPBE": {"on_each_member's_sign": {"agree": 2, "disagree": 0}, "on_each_pair's_order": {"agree": 0, "disagree": 0, "too_close_to_tell": 1}}, "all methods": {"on_each_member's_sign": {"agree": 2, "disagree": 0}, "on_each_pair's_order": {"agree": 0, "disagree": 0, "too_close_to_tell": 1}}, "HSE06-D3(BJ) against r²SCAN+rVV10": {"on_each_member's_sign": {"agree": 2, "disagree": 0}, "on_each_pair's_order": {"agree": 0, "disagree": 0, "too_close_to_tell": 1}, "mean_difference": -0.21, "mean_absolute_difference_as_percent_of_the_mean_size": 8.0, "mean_absolute_difference_in_changes_between_members_as_percent_of_their_mean_size": null}, "rev-vdW-DF2 against r²SCAN+rVV10": {"on_each_member's_sign": {"agree": 2, "disagree": 0}, "on_each_pair's_order": {"agree": 0, "disagree": 0, "too_close_to_tell": 1}, "mean_difference": 0.255, "mean_absolute_difference_as_percent_of_the_mean_size": 9.7, "mean_absolute_difference_in_changes_between_members_as_percent_of_their_mean_size": null}, "ωB97M-V against r²SCAN+rVV10": {"on_each_member's_sign": {"agree": 2, "disagree": 0}, "on_each_pair's_order": {"agree": 0, "disagree": 0, "too_close_to_tell": 1}, "mean_difference": -0.135, "mean_absolute_difference_as_percent_of_the_mean_size": 5.1, "mean_absolute_difference_in_changes_between_members_as_percent_of_their_mean_size": null}, "RPBE against r²SCAN+rVV10": {"on_each_member's_sign": {"agree": 2, "disagree": 0}, "on_each_pair's_order": {"agree": 0, "disagree": 0, "too_close_to_tell": 1}, "mean_difference": 0.85, "mean_absolute_difference_as_percent_of_the_mean_size": 32.3, "mean_absolute_difference_in_changes_between_members_as_percent_of_their_mean_size": null}}}]}